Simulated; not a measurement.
{"material": "Pb on CdSe(0001)", "family": "semiconductors under one contact", "design": {"semiconductor": "CdSe", "face": "(0001)", "contact": "Pb"}, "name": "Pb on CdSe(0001)", "semiconductor": "CdSe", "semiconductor_face": "(0001)", "contact": "Pb", "contact_structure": "fcc", "contact_space_group": "Fm-3m", "spin": "none, so any magnetic order is left out", "terminating_element": null, "segregated_element": null, "method": "Periodic cells of alternating semiconductor and contact, each with two interfaces and its own orientation of the contact, which takes the strain. The learned potential PET-MAD chose each cell's endings and arrangement. Our DFT code then relaxed all but the semiconductor's middle in r²SCAN (PAW, 480 eV). A barrier joins r²SCAN's Fermi level to the bulk's HSE06 band edges through the electrostatic potential in that middle, with spin–orbit coupling in the valence edge. It is the named face's, and the interface energy is the mean of that face's and the opposite one's. The interface energy is against the bulk semiconductor and the strained contact, whose strain energy is the learned potential's, at the chemical potentials given, which are in the middle of any range that is left free, and against the pure element for any added atoms. That with no reservoir has each cell at the potentials that favour it least, of those that the two crystals allow. A relaxation has settled once its forces are under 0.12 eV/Å and the next step promises under 0.03 eV, or once they are under 0.35 eV/Å and two steps have gained under 0.03 eV.", "check_against_measurements": {"summary": "The calculated electron barriers were compared with 84 published values, for cleanly laid metals and a few silicides on 16 semiconductors, and their difference between two semiconductors under one contact was 0.42 eV off (root mean square), or 0.38 eV without two partly finished cases. Diamond, SiC, GaN and ZnO were then set aside, as their barriers had been 0.6 to 1.2 eV off in separate checks of changing the contact, and on the other eleven it was 0.30 eV off, against 0.58 eV for predicting none, with barriers that were 0.16 eV too low on average, and nearly 0.4 eV on ZnS, ZnTe and CdTe. The difference between two contacts on one III–V crystal was worse than predicting none, and so was that between two nitrides or other such compounds on Si or Ge. On Ge, counting a later comparison, six of the seven contacts that were calculated under 0.35 eV measure 0.49 to 0.60. The ordered alloys, InAs, GaSb, AlSb, AlP, BP, BAs, BeTe, CdSe, the polar faces of CdS, compound contacts on any of these but Si and Ge, hole barriers, interface energies and the effect of changing the face are unchecked.", "properties": {"electron barrier": {"bar": "missed, with an error in a change of 0.42 eV, against a bar of 0.40 and 1.50 for predicting no change, once two partly finished cases are counted", "least_change_taken_as_resolved": "0.45 eV"}}, "failed": {"a barrier's change between two contacts on one III–V crystal": "an error in a change of 0.22 eV, against a bar of 0.40 and 0.17 for predicting no change", "a barrier's change between two nitrides or other such compounds on Si or Ge": "an error in a change of 0.36 eV, against a bar of 0.40 and 0.26 for predicting no change"}}, "notes": ["on this polar face the barrier is rough, as the potential's slope in the semiconductor's middle is followed in a straight line to the face", "every interface is clean and at 0 K; the search lets the outer 3 to 4 Å of each crystal mix, which for a reactive metal can take up most or all of the contact, as that may be only 11 Å thick", "the search is short and can miss the lowest arrangement, and the barriers have no image lowering or band bending", "the k-mesh is shifted to leave out the zone's centre, so states at a band's very edge aren't sampled; a negative barrier means that the Fermi level lies in the band, and its size is rough", "VASP supplied the band edges' small steps from the k-mesh to the true extrema, and the spin–orbit shift", "the search could add or remove outer atoms, so the element that meets the contact needn't be the one that usually ends this face"], "caution": "Some of these results are doubtful; see the notes after them.", "electron_barrier_eV": -0.25, "hole_barrier_eV": 1.66, "hse06_band_gap_eV": 1.41, "interface_energy_J_per_m2": 0.12, "interface_energy_with_no_reservoir_J_per_m2": 0.69, "values_are": "means over the cells", "cells_without_a_result": 0, "barrier_standard_error_eV": 0.1, "barrier_standard_error_is": "from the 0.14 eV by which such a contact's cells usually scatter", "chemical_potentials_against_the_elements_eV": {"Cd": -0.76, "Se": -0.76, "Pb": 0.0}, "cells": [{"contact_face": "(111)", "contact_strains_percent": [6.5, 6.5], "area_angstrom2": 49.1, "formula": "Cd21Pb22Se26", "electron_barrier_eV": -0.28, "hole_barrier_eV": 1.69, "interface_energy_J_per_m2": 0.08, "rough_electron_barrier_at_the_opposite_face_eV": -0.19, "k_mesh": [4, 4, 1], "largest_force_eV_per_angstrom": 0.096, "relaxation_settled": true, "thickest_mixed_layer_angstrom": 0.8, "contact_atoms": 22, "contact_atoms_over_3.6_angstrom_from_the_semiconductors": 14, "structure_from_the_learned_potential": {"lattice_angstrom": [[0.0, 7.528, 0.0], [-6.519, -3.764, 0.0], [3.13, -1.135, 43.583]], "species": ["Pb", "Pb", "Pb", "Pb", "Se", "Se", "Pb", "Pb", "Pb", "Se", "Se", "Se", "Cd", "Cd", "Cd", "Se", "Se", "Se", "Cd", "Cd", "Cd", "Se", "Se", "Se", "Cd", "Cd", "Cd", "Se", "Se", "Se", "Cd", "Cd", "Cd", "Se", "Se", "Se", "Cd", "Cd", "Cd", "Se", "Se", "Se", "Cd", "Cd", "Cd", "Se", "Se", "Se", "Cd", "Cd", "Cd", "Se", "Se", "Se", "Pb", "Pb", "Pb", "Pb", "Pb", "Pb", "Pb", "Pb", "Pb", "Pb", "Pb", "Pb", "Pb", "Pb", "Pb"], "cartesian_positions_angstrom": [[-3.478, -0.276, -19.435], [-3.71, 3.884, -19.081], [-7.485, -1.741, -19.421], [-7.241, 1.579, -19.166], [-4.425, 0.117, -16.399], [-0.024, 0.138, -16.403], [-2.206, 5.979, -15.793], [-4.045, 2.814, -15.669], [-0.404, 2.803, -15.612], [-2.174, 6.269, -12.909], [-4.347, 2.518, -12.834], [-6.517, -1.246, -12.821], [-0.02, 7.515, -11.941], [-4.319, -0.002, -11.938], [-2.178, 3.788, -11.889], [-0.006, 7.537, -9.312], [-4.346, 0.009, -9.309], [-2.175, 3.776, -9.274], [-6.515, -1.248, -8.397], [-2.174, 6.29, -8.392], [-4.355, 2.517, -8.397], [-6.519, -1.255, -5.757], [-2.173, 6.273, -5.757], [-4.346, 2.509, -5.757], [-4.346, 0.0, -4.877], [0.0, 0.0, -4.877], [-2.173, 3.764, -4.877], [-4.346, 0.0, -2.212], [0.0, 0.0, -2.212], [-2.173, 3.764, -2.212], [-6.519, -1.255, -1.332], [-2.173, 6.273, -1.332], [-4.346, 2.509, -1.332], [-6.519, -1.255, 1.332], [-2.173, 6.273, 1.332], [-4.346, 2.509, 1.332], [-4.346, 0.0, 2.212], [0.0, 0.0, 2.212], [-2.173, 3.764, 2.212], [-4.346, 0.0, 4.877], [0.0, 0.0, 4.877], [-2.173, 3.764, 4.877], [-6.519, -1.255, 5.757], [-2.173, 6.273, 5.757], [-4.346, 2.509, 5.757], [-6.517, -1.238, 8.446], [-2.178, 6.261, 8.448], [-4.335, 2.505, 8.444], [-4.337, 0.001, 9.28], [-6.517, -3.761, 9.215], [-2.173, 3.76, 9.298], [-4.352, 0.007, 11.988], [-6.509, 3.808, 11.909], [-2.2, 3.702, 12.006], [-2.166, 1.152, 13.468], [-0.05, 5.092, 13.32], [-4.328, 5.004, 13.446], [-2.498, 6.102, 16.258], [-6.248, 4.134, 16.381], [-6.161, 0.658, 16.62], [-3.269, 2.756, 16.372], [-4.097, 4.587, 18.941], [-0.759, 6.293, 19.132], [-3.738, 0.505, 18.833], [-0.912, 2.334, 18.866], [-4.741, 2.4, 21.582], [-1.98, 4.293, 21.827], [-5.368, -0.991, 21.641], [-1.816, 0.861, 22.027]]}, "structure_relaxed_in_r2scan": {"lattice_angstrom": [[0.0, 7.528, 0.0], [-6.519, -3.764, 0.0], [3.233, -1.134, 43.575]], "species": ["Pb", "Pb", "Pb", "Pb", "Se", "Se", "Pb", "Pb", "Pb", "Se", "Se", "Se", "Cd", "Cd", "Cd", "Se", "Se", "Se", "Cd", "Cd", "Cd", "Se", "Se", "Se", "Cd", "Cd", "Cd", "Se", "Se", "Se", "Cd", "Cd", "Cd", "Se", "Se", "Se", "Cd", "Cd", "Cd", "Se", "Se", "Se", "Cd", "Cd", "Cd", "Se", "Se", "Se", "Cd", "Cd", "Cd", "Se", "Se", "Se", "Pb", "Pb", "Pb", "Pb", "Pb", "Pb", "Pb", "Pb", "Pb", "Pb", "Pb", "Pb", "Pb", "Pb", "Pb"], "cartesian_positions_angstrom": [[-4.348, -0.424, -19.06], [-3.61, 3.84, -19.098], [-7.375, -1.973, -19.16], [-7.126, 1.354, -18.983], [-4.382, -0.062, -16.122], [0.068, 0.286, -16.383], [-1.914, 5.991, -15.791], [-3.968, 2.666, -15.806], [-0.584, 2.936, -15.541], [-2.123, 6.299, -12.879], [-4.295, 2.583, -12.896], [-6.515, -1.19, -12.764], [0.034, 7.552, -11.988], [-4.284, 0.069, -12.032], [-2.166, 3.83, -11.864], [0.016, 7.554, -9.315], [-4.329, 0.03, -9.342], [-2.168, 3.796, -9.232], [-6.485, -1.231, -8.428], [-2.167, 6.329, -8.419], [-4.355, 2.518, -8.417], [-6.519, -1.255, -5.757], [-2.173, 6.273, -5.757], [-4.346, 2.509, -5.757], [-4.346, 0.0, -4.877], [0.0, 0.0, -4.877], [-2.173, 3.764, -4.877], [-4.346, 0.0, -2.212], [0.0, 0.0, -2.212], [-2.173, 3.764, -2.212], [-6.519, -1.255, -1.332], [-2.173, 6.273, -1.332], [-4.346, 2.509, -1.332], [-6.519, -1.255, 1.332], [-2.173, 6.273, 1.332], [-4.346, 2.509, 1.332], [-4.346, 0.0, 2.212], [0.0, 0.0, 2.212], [-2.173, 3.764, 2.212], [-4.346, 0.0, 4.877], [0.0, 0.0, 4.877], [-2.173, 3.764, 4.877], [-6.519, -1.255, 5.757], [-2.173, 6.273, 5.757], [-4.346, 2.509, 5.757], [-6.59, -1.245, 8.418], [-2.249, 6.273, 8.426], [-4.414, 2.491, 8.413], [-4.415, -0.009, 9.323], [-6.579, -3.764, 9.246], [-2.252, 3.761, 9.279], [-4.629, 0.004, 11.98], [-6.639, 3.81, 11.912], [-2.425, 3.705, 11.943], [-2.396, 1.158, 13.336], [-0.338, 5.121, 13.46], [-4.502, 5.016, 13.403], [-2.551, 6.247, 16.291], [-6.136, 3.778, 16.24], [-5.766, 0.5, 16.557], [-2.692, 2.946, 16.237], [-4.073, 4.354, 18.852], [-0.695, 6.229, 19.036], [-3.454, 0.964, 18.801], [-0.36, 2.352, 18.875], [-4.72, 2.405, 21.626], [-1.779, 4.044, 21.666], [-4.995, -0.958, 21.755], [-1.726, 0.748, 21.851]]}}, {"contact_face": "(100)", "contact_strains_percent": [6.5, 2.5], "area_angstrom2": 81.8, "formula": "Cd35Pb34Se42", "electron_barrier_eV": -0.22, "hole_barrier_eV": 1.64, "interface_energy_J_per_m2": 0.16, "rough_electron_barrier_at_the_opposite_face_eV": -0.03, "k_mesh": [4, 4, 1], "largest_force_eV_per_angstrom": 0.07, "relaxation_settled": true, "thickest_mixed_layer_angstrom": 1.3, "contact_atoms": 34, "contact_atoms_over_3.6_angstrom_from_the_semiconductors": 22, "structure_from_the_learned_potential": {"lattice_angstrom": [[0.0, 7.528, 0.0], [-10.865, -3.764, 0.0], [4.855, 4.233, 41.871]], "species": ["Pb", "Pb", "Pb", "Pb", "Pb", "Pb", "Se", "Pb", "Se", "Pb", "Pb", "Pb", "Pb", "Se", "Se", "Se", "Se", "Se", "Cd", "Cd", "Cd", "Cd", "Cd", "Se", "Se", "Se", "Se", "Se", "Cd", "Cd", "Cd", "Cd", "Cd", "Se", "Se", "Se", "Se", "Se", "Cd", "Cd", "Cd", "Cd", "Cd", "Se", "Se", "Se", "Se", "Se", "Cd", "Cd", "Cd", "Cd", "Cd", "Se", "Se", "Se", "Se", "Se", "Cd", "Cd", "Cd", "Cd", "Cd", "Se", "Se", "Se", "Se", "Se", "Cd", "Cd", "Cd", "Cd", "Cd", "Se", "Se", "Se", "Se", "Se", "Cd", "Cd", "Cd", "Cd", "Cd", "Se", "Se", "Se", "Se", "Se", "Pb", "Pb", "Pb", "Pb", "Pb", "Pb", "Pb", "Pb", "Pb", "Pb", "Pb", "Pb", "Pb", "Pb", "Pb", "Pb", "Pb", "Pb", "Pb", "Pb", "Pb", "Pb", "Pb"], "cartesian_positions_angstrom": [[-8.011, 0.409, -18.891], [-0.625, 0.411, -18.934], [-4.297, 0.39, -18.608], [-4.306, 4.529, -18.654], [-0.686, 4.537, -18.72], [-8.01, 4.526, -18.759], [-1.964, 3.288, -16.257], [-2.021, 0.48, -16.043], [-6.719, 3.404, -16.267], [-6.582, 0.594, -16.038], [-9.329, 2.448, -15.525], [-10.206, -1.358, -15.499], [-4.308, 4.547, -14.89], [-2.197, 6.248, -13.043], [-6.496, -1.272, -13.064], [-4.35, 2.539, -12.863], [-10.826, -1.295, -12.738], [-8.723, 2.472, -12.755], [-4.351, -0.098, -12.005], [-2.158, 3.815, -11.92], [-6.536, 3.83, -11.931], [-0.096, 7.443, -11.899], [-8.582, -0.08, -11.901], [-4.345, 0.022, -9.352], [-6.524, 3.779, -9.292], [-2.166, 3.777, -9.283], [-0.021, 7.526, -9.266], [-8.668, 0.0, -9.268], [-10.855, -1.246, -8.407], [-6.487, -1.242, -8.398], [-8.694, 2.519, -8.406], [-2.202, 6.287, -8.398], [-4.347, 2.518, -8.414], [-10.865, -1.255, -5.757], [-6.519, -1.255, -5.757], [-8.692, 2.509, -5.757], [-2.173, 6.273, -5.757], [-4.346, 2.509, -5.757], [-8.692, 0.0, -4.877], [-4.346, 0.0, -4.877], [-6.519, 3.764, -4.877], [0.0, 0.0, -4.877], [-2.173, 3.764, -4.877], [-8.692, 0.0, -2.212], [-4.346, 0.0, -2.212], [-6.519, 3.764, -2.212], [0.0, 0.0, -2.212], [-2.173, 3.764, -2.212], [-10.865, -1.255, -1.332], [-6.519, -1.255, -1.332], [-8.692, 2.509, -1.332], [-2.173, 6.273, -1.332], [-4.346, 2.509, -1.332], [-10.865, -1.255, 1.332], [-6.519, -1.255, 1.332], [-8.692, 2.509, 1.332], [-2.173, 6.273, 1.332], [-4.346, 2.509, 1.332], [-8.692, 0.0, 2.212], [-4.346, 0.0, 2.212], [-6.519, 3.764, 2.212], [0.0, 0.0, 2.212], [-2.173, 3.764, 2.212], [-8.692, 0.0, 4.877], [-4.346, 0.0, 4.877], [-6.519, 3.764, 4.877], [0.0, 0.0, 4.877], [-2.173, 3.764, 4.877], [-10.865, -1.255, 5.757], [-6.519, -1.255, 5.757], [-8.692, 2.509, 5.757], [-2.173, 6.273, 5.757], [-4.346, 2.509, 5.757], [-10.87, -1.263, 8.438], [-6.516, -1.27, 8.436], [-8.692, 2.51, 8.447], [-2.171, 6.269, 8.443], [-4.346, 2.503, 8.446], [-2.174, 3.762, 9.273], [-10.865, -3.765, 9.283], [-8.691, -0.007, 9.244], [-4.347, -0.008, 9.27], [-6.516, 3.757, 9.285], [-8.676, -0.068, 11.932], [-2.115, 3.719, 11.969], [-4.422, -0.077, 11.962], [-0.056, 7.495, 11.985], [-6.51, 3.703, 11.991], [-8.719, -2.585, 13.35], [-4.297, 4.924, 13.383], [-2.277, 1.185, 13.416], [-10.791, 1.193, 13.474], [-6.563, 1.186, 13.514], [-8.561, 2.754, 16.155], [-4.799, 2.746, 16.18], [-1.418, 6.645, 16.208], [-1.178, 3.006, 16.23], [-4.903, -0.637, 16.249], [-8.61, -0.571, 16.252], [-10.291, -2.797, 18.32], [-2.953, 1.066, 18.443], [-6.717, 1.1, 18.427], [-10.448, 1.151, 18.471], [-3.192, 4.763, 18.318], [-6.763, 4.786, 18.239], [-1.208, 2.945, 20.888], [-5.119, 3.062, 20.853], [-8.566, 3.062, 21.079], [-1.248, 6.805, 21.12], [-4.749, -0.816, 20.82], [-8.557, -0.863, 20.814]]}, "structure_relaxed_in_r2scan": {"lattice_angstrom": [[0.0, 7.528, 0.0], [-10.865, -3.764, 0.0], [4.843, 4.186, 41.893]], "species": ["Pb", "Pb", "Pb", "Pb", "Pb", "Pb", "Se", "Pb", "Se", "Pb", "Pb", "Pb", "Pb", "Se", "Se", "Se", "Se", "Se", "Cd", "Cd", "Cd", "Cd", "Cd", "Se", "Se", "Se", "Se", "Se", "Cd", "Cd", "Cd", "Cd", "Cd", "Se", "Se", "Se", "Se", "Se", "Cd", "Cd", "Cd", "Cd", "Cd", "Se", "Se", "Se", "Se", "Se", "Cd", "Cd", "Cd", "Cd", "Cd", "Se", "Se", "Se", "Se", "Se", "Cd", "Cd", "Cd", "Cd", "Cd", "Se", "Se", "Se", "Se", "Se", "Cd", "Cd", "Cd", "Cd", "Cd", "Se", "Se", "Se", "Se", "Se", "Cd", "Cd", "Cd", "Cd", "Cd", "Se", "Se", "Se", "Se", "Se", "Pb", "Pb", "Pb", "Pb", "Pb", "Pb", "Pb", "Pb", "Pb", "Pb", "Pb", "Pb", "Pb", "Pb", "Pb", "Pb", "Pb", "Pb", "Pb", "Pb", "Pb", "Pb", "Pb"], "cartesian_positions_angstrom": [[-8.024, 0.382, -18.904], [-0.737, 0.43, -19.036], [-4.329, 0.483, -18.656], [-4.319, 4.596, -18.717], [-0.706, 4.603, -18.706], [-7.892, 4.601, -18.753], [-1.99, 3.23, -16.26], [-2.0, 0.399, -16.059], [-6.706, 3.336, -16.243], [-6.551, 0.517, -16.022], [-9.303, 2.333, -15.517], [-10.235, -1.377, -15.508], [-4.309, 4.513, -14.94], [-2.183, 6.256, -13.02], [-6.502, -1.256, -13.035], [-4.344, 2.545, -12.859], [-10.821, -1.284, -12.719], [-8.728, 2.484, -12.73], [-4.344, -0.085, -12.029], [-2.157, 3.811, -11.94], [-6.528, 3.827, -11.957], [-0.089, 7.462, -11.901], [-8.59, -0.062, -11.9], [-4.346, 0.025, -9.352], [-6.524, 3.782, -9.29], [-2.168, 3.779, -9.278], [-0.022, 7.528, -9.248], [-8.668, 0.003, -9.248], [-10.86, -1.243, -8.422], [-6.484, -1.242, -8.415], [-8.692, 2.524, -8.422], [-2.207, 6.287, -8.415], [-4.349, 2.52, -8.431], [-10.865, -1.255, -5.757], [-6.519, -1.255, -5.757], [-8.692, 2.509, -5.757], [-2.173, 6.273, -5.757], [-4.346, 2.509, -5.757], [-8.692, 0.0, -4.877], [-4.346, 0.0, -4.877], [-6.519, 3.764, -4.877], [0.0, 0.0, -4.877], [-2.173, 3.764, -4.877], [-8.692, 0.0, -2.212], [-4.346, 0.0, -2.212], [-6.519, 3.764, -2.212], [0.0, 0.0, -2.212], [-2.173, 3.764, -2.212], [-10.865, -1.255, -1.332], [-6.519, -1.255, -1.332], [-8.692, 2.509, -1.332], [-2.173, 6.273, -1.332], [-4.346, 2.509, -1.332], [-10.865, -1.255, 1.332], [-6.519, -1.255, 1.332], [-8.692, 2.509, 1.332], [-2.173, 6.273, 1.332], [-4.346, 2.509, 1.332], [-8.692, 0.0, 2.212], [-4.346, 0.0, 2.212], [-6.519, 3.764, 2.212], [0.0, 0.0, 2.212], [-2.173, 3.764, 2.212], [-8.692, 0.0, 4.877], [-4.346, 0.0, 4.877], [-6.519, 3.764, 4.877], [0.0, 0.0, 4.877], [-2.173, 3.764, 4.877], [-10.865, -1.255, 5.757], [-6.519, -1.255, 5.757], [-8.692, 2.509, 5.757], [-2.173, 6.273, 5.757], [-4.346, 2.509, 5.757], [-10.867, -1.267, 8.414], [-6.518, -1.27, 8.413], [-8.694, 2.507, 8.428], [-2.167, 6.264, 8.42], [-4.344, 2.5, 8.425], [-2.168, 3.757, 9.291], [-10.866, -3.767, 9.31], [-8.692, -0.011, 9.274], [-4.344, -0.015, 9.282], [-6.514, 3.755, 9.301], [-8.703, -0.084, 11.931], [-2.124, 3.693, 11.958], [-4.415, -0.106, 11.939], [-0.084, 7.494, 11.982], [-6.515, 3.699, 11.976], [-8.735, -2.584, 13.348], [-4.314, 4.93, 13.379], [-2.3, 1.187, 13.431], [-10.841, 1.194, 13.457], [-6.566, 1.185, 13.485], [-8.461, 2.786, 16.217], [-4.886, 2.762, 16.234], [-1.419, 6.657, 16.219], [-1.154, 3.009, 16.292], [-4.895, -0.625, 16.201], [-8.588, -0.597, 16.212], [-10.278, -2.777, 18.298], [-2.938, 1.034, 18.426], [-6.679, 1.015, 18.443], [-10.399, 1.172, 18.415], [-3.29, 4.815, 18.279], [-6.756, 4.894, 18.251], [-1.176, 3.005, 20.818], [-5.192, 3.086, 20.872], [-8.538, 3.158, 21.008], [-1.253, 6.781, 21.028], [-4.609, -0.786, 20.94], [-8.628, -0.9, 20.767]]}}], "notes_on_the_results": {"notes": ["in cells 1 and 2 the two interfaces together are rich in the semiconductor's anions, as the search could choose among a face's endings and add atoms; a real contact with fewer to draw on could have another barrier", "at electron barriers under 0.16 eV the Fermi level is inside r²SCAN's own conduction band, whose electrons may hold the barrier up", "the search could add or remove atoms at the chemical potentials given, as if from a reservoir, and the interface energy includes what that gained; had the two crystals been their only source, with pure elements left over, the same cells would give 0.69 J/m², or less if those elements reacted in turn", "the calculated gap is 0.2 to 0.4 eV narrower than the measured one"]}, "run_times": ["structure search with the learned potential PET-MAD, 2 runs (69 to 111 atoms): 283 to 343 s each on 16 vCPUs (AMD EPYC, Intel Xeon).", "r²SCAN relaxation in our DFT code, 2 runs (69 to 111 atoms): 134 to 285 s each on 16 vCPUs (AMD EPYC, Intel Xeon).", "r²SCAN single point in our DFT code (69 atoms): 290 s on 16 vCPUs (AMD EPYC).", "r²SCAN single point in our DFT code (111 atoms): 231 s on 60 vCPUs (AMD EPYC)."]}